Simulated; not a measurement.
{"formula": "LiAlSiO4·H2O", "space_group": "Pna2_1", "property": "Seebeck coefficient against doping and temperature", "of": {"carriers": "electrons"}, "method": {"name": "Boltzmann equation at a constant relaxation time, on HSE06's bands with spin–orbit coupling, as our own script fitted them to its levels and r²SCAN's", "program": "The DFT code and BoltzTraP2 26.3.1", "known_error": "In our only tests with gaps over 1 eV in r²SCAN, on three oxides and TiCoSb, whose gaps reach 2.2 eV, it fell short of all 14 measured coefficients, typically by a third. Our checks add no k-points between the lines that a note describes, so a value can occasionally be off by several times what they show, above all where many bands cross near an edge, as in a supercell."}, "notes": ["Each mass is that of one parabolic band with as many electrons and the same conductivity or Seebeck coefficient.", "The values without an axis are for grains of all orientations side by side.", "While one sign of carrier conducts, the coefficient depends on how the relaxation time changes with energy, and not on its length. The second set of values has scattering in proportion to the density of states, which in doped crystals missed measurements by more, nearly always falling short, and sometimes had the wrong sign.", "The highest power factor is sought among the dopings of 10¹⁷ to 10²¹ per cm³ that give the coefficient the carriers' own sign, and leave the Fermi level within 0.5 eV of the gap.", "Doping only moves the Fermi level in the static crystal's bands, which is crude at 10²¹ per cm³. Phonon drag and polarons are left out, and whether the crystal can be so doped or so heated isn't calculated.", "The remaining notes are on the crystal's structure and ground state.", "The gap in r²SCAN is typically 20 to 30% too narrow, by our tests."], "values": {"net_doping_per_cm3": [1e+18, 1e+19, 1e+20, 1e+21], "seebeck_coefficient_microvolt_per_K": {"300 K": [-408, -216, -70, null], "600 K": [-497, -302, -126, null], "900 K": [-550, -354, -169, null]}, "seebeck_coefficient_with_scattering_by_density_of_states_microvolt_per_K": {"300 K": [-364, -177, -47, null], "600 K": [-452, -257, -92, null], "900 K": [-503, -307, -128, null]}, "seebeck_coefficient_by_axis_microvolt_per_K": {"a": {"300 K": [null, null, -70, null], "600 K": [null, -302, -126, null], "900 K": [-551, -354, -169, null]}, "b": {"300 K": [-408, -216, -71, null], "600 K": [-498, -302, -126, null], "900 K": [-550, -353, -168, null]}, "c": {"300 K": [-408, -216, -70, null], "600 K": [-497, -302, -126, null], "900 K": [-550, -354, -169, null]}}, "conductivity_over_relaxation_time_1e18_per_ohm_m_s": {"300 K": [0.054, 0.54, 5.3, null], "600 K": [0.053, 0.53, 5.2, null], "900 K": [0.052, 0.52, 5.1, null]}, "conductivity_over_relaxation_time_by_axis_1e18_per_ohm_m_s": {"a": {"300 K": [null, null, 5.2, null], "600 K": [null, 0.53, 5.2, null], "900 K": [0.052, 0.52, 5.1, null]}, "b": {"300 K": [0.054, 0.54, 5.3, null], "600 K": [0.053, 0.53, 5.2, null], "900 K": [0.052, 0.52, 5.1, null]}, "c": {"300 K": [0.055, 0.55, 5.3, null], "600 K": [0.054, 0.54, 5.3, null], "900 K": [0.053, 0.53, 5.2, null]}}, "fermi_level_above_the_conduction_band_bottom_eV": {"300 K": [-0.06, 0.01, 0.15, null], "600 K": [-0.17, -0.04, 0.13, null], "900 K": [-0.3, -0.12, 0.11, null]}, "conductivity_mass_in_electron_masses": {"300 K": [0.52, 0.52, 0.53, null], "600 K": [0.53, 0.53, 0.54, null], "900 K": [0.54, 0.54, 0.55, null]}, "seebeck_mass_in_electron_masses": {"300 K": [0.51, 0.51, 0.52, null], "600 K": [0.52, 0.52, 0.52, null], "900 K": [0.52, 0.52, 0.52, null]}, "highest_power_factor_over_relaxation_time_1e10_W_per_m_K2_s": {"300 K": 3.0, "600 K": 8.4, "900 K": 15}, "doping_at_that_power_factor_per_cm3": {"300 K": 3e+19, "600 K": 9e+19, "900 K": 2e+20}, "seebeck_coefficient_at_that_power_factor_microvolt_per_K": {"300 K": -133, "600 K": -131, "900 K": -132}, "gap_of_these_bands_eV": 6.69}, "structure": {"cell": {"a": 10.466, "b": 8.123, "c": 4.961}, "sites": [["Li", "4a", 0.1908, 0.1859, 0], ["Al", "4a", 0.1548, 0.5853, 0.0062], ["H", "4a", 0.0188, 0.9529, 0.6235], ["H", "4a", 0.0254, 0.8307, 0.3738], ["Si", "4a", 0.1441, 0.3752, 0.5073], ["O", "4a", 0.0234, 0.0816, -0.0418], ["O", "4a", 0.0041, 0.6662, 0.0691], ["O", "4a", 0.1725, 0.399, 0.1866], ["O", "4a", 0.1839, 0.5449, 0.6639], ["O", "4a", 0.2306, 0.2247, 0.6223]], "relaxed_in": "r²SCAN", "starting_structure": "a calculated one from the Materials Project"}, "ground_state": {"method": "r²SCAN", "program": "dft", "energy_above_hull_meV_per_atom": 5, "magnetic_order": "none"}, "notes_on_the_results": {"notes": ["The bands are r²SCAN's, corrected by a fit to HSE06's own levels at 36 k-points. Near the edges the fit misses a point that is left out of it by about 1 meV, on average.", "The bands have a gap of 6.69 eV, against a gap of 5.54 eV in r²SCAN with spin–orbit coupling.", "Within 0.3 eV of their bottom, the conduction bands have minima at Γ (one valley).", "The sums count the calculated bands' states within 1.2 eV of the band edges, with BoltzTraP2's limit on the Fermi function's argument (fd._FD_XMAX) set to 60. For the second set, our script finds the mean squared velocity at each energy in bins of 0.005 meV, on up to eight randomly shifted k-meshes.", "BoltzTraP2 interpolated the bands from 324 k-points that symmetry leaves distinct, and misses further points near the edges by about 1 meV. The crystal's lattice planes lie up to 10.5 Å apart, so each k-point near a band edge was put on a line of 12 across the zone, at right angles to those planes. As a check, the sums were repeated with lines of half as many, and with a Fourier series that is smoother from one line to the next, each time with other random shifts. That changes the given tables of Seebeck coefficients and conductivities by 5% or less, with a coefficient's size taken as at least 86 μV/K and at most 500. Any that it changes by over 5%, or doesn't give, is null, as is an axis's coefficient wherever its conductivity is. So is any mass or power factor that rests on one, or itself changes by over 10%, or whose best doping isn't settled.", "A Seebeck coefficient is also null where the Fermi level would lie over 0.5 eV beyond the gap, which wasn't calculated."]}, "run_times": {"this_property": ["r²SCAN+SOC single point with band energies, 6 runs (40 atoms, 24 k-points): from 23 s (bands at 4 k-points) to 72 s (bands at 49 k-points) on 16 vCPUs (Intel Xeon), summing to 4.6 min.", "Gaussian-process model of a hybrid's correction to the bands, 3 runs: 2 s each on 4 vCPUs (Intel Xeon), summing to 6 s.", "HSE06+SOC single point with band energies, 2 runs (40 atoms, 8 k-points, light settings): 4.3 min (bands at 18 k-points) and 5.1 min (bands at 12 k-points) on 32 vCPUs (Intel Xeon).", "r²SCAN+SOC single point with band energies, 3 runs (40 atoms, 24 k-points, bands at 72 k-points): 1.8 to 5.5 min each on 16 vCPUs (Intel Xeon), summing to 12 min.", "BoltzTraP2, band interpolation and Boltzmann transport, 3 runs (40 atoms, 30 bands): from 42 s (204 irreducible k-points) to 45 s (324 irreducible k-points) on 4 vCPUs (AMD EPYC), summing to 2.2 min.", "BoltzTraP2, band interpolation and search for valleys (40 atoms, 30 bands, 114 irreducible k-points): 4 s on 4 vCPUs (AMD EPYC).", "Together these used 9.5 vCPU-hours."]}}